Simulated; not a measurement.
{"material": "amorphous Si₅₄B₂₁Al₁₆Y₉ oxynitride with 47% N", "family": "silicate glasses and oxynitrides", "design": {"base": "Si", "second": "Y", "second_percent": 9, "third": "B", "third_percent": 21, "fourth": "Al", "fourth_percent": 16, "nitrogen": 47}, "nominal_atomic_percent": {"Al": 6.58, "B": 8.63, "N": 27.68, "O": 31.22, "Si": 22.19, "Y": 3.7}, "method": "One cell of this glass, which learned potentials quenched from the melt and DFT then relaxed. One cell's values scatter about the glass's. Springs kept the hot anions from pairing. So fast a quench leaves more disorder than a real glass has, and the composition may really crystallise or unmix. VASP then calculated the cells in r²SCAN+rVV10 at one k-point, without spin. A cell counts as relaxed if no force is over 0.15 eV/Å. A learned potential proposes how the ions follow a strain or a field, and directions in which it slides are pinned. That can leave one cell's modulus a fifth too high. The moduli are Voigt's averages, an upper bound. Neighbours are counted within 1.32 times the cation's usual distance to its three nearest anions, and their means are over the cations. The mean bond length averages each kind of bond's median. The formation energy is from the elements' crystals and molecules, whose runs had their own cutoff and k-meshes, with no correction. The electrons' responses are plain r²SCAN's. The spectrum is of independent electrons on a finer mesh, with the empty bands raised by HSE06's shift. Tauc's line is fitted where α is 30,000 to 200,000 per cm, and no gap is given where it ends well below the cells' lowest transitions. The index is at 633 nm, from ε∞ in a finite field, with that spectrum's dispersion.", "check_against_measurements": {"summary": "Against measurements on dense films and bulk glasses of oxides and oxynitrides, this method's mean error, and its root-mean-square error in a change, were: density 1% low and 5% (45 cases); Young's modulus 18% low and 21% (29 cases); index 1% high and 3% (34 cases); dielectric constant κ 3% low and 37% (76 cases); Tauc gap 13% low and 23% (31 cases, and 1 with no value). Over amorphous materials of all sorts, they were 1% high and 2% for 50 bond lengths, and 1% high and 13% for 53 coordination numbers. No formation energy or thermal conductivity was compared.", "properties": {"density": {"bar": "met", "least_change_taken_as_resolved": "12%"}, "Young's modulus": {"bar": "missed, with an error in a change of 21% (23% among films), against a bar of 11% and 64% for predicting no change", "least_change_taken_as_resolved": "26%"}, "refractive index": {"bar": "missed, with an error in a change of 4.1% among films, against a bar of 3.5% and 19% for predicting no change", "least_change_taken_as_resolved": "7%"}, "dielectric constant κ": {"bar": "missed, with an error in a change of 37% (45% among films), against a bar of 15% and 90% for predicting no change", "least_change_taken_as_resolved": "45%"}, "Tauc gap": {"bar": "missed, with an error in a change of 23%, against a bar of 9% and 39% for predicting no change", "least_change_taken_as_resolved": "26%"}, "mean bond length": {"bar": "missed, with an error in a change of 2.7% among films, against a bar of 2% and 22% for predicting no change", "least_change_taken_as_resolved": "4%"}, "mean coordination number": {"bar": "missed, with an error in a change of 13% (15% among films), against a bar of 10% and 69% for predicting no change", "least_change_taken_as_resolved": "17%"}}}, "caution": "Some of these results are doubtful; see the notes after them.", "atoms_in_the_cell": {"Al": 7, "B": 8, "N": 28, "O": 31, "Si": 23, "Y": 3}, "density_g_per_cm3": 2.819, "youngs_modulus_gpa": 105.377, "mean_coordination": 3.927, "mean_bond_length_angstrom": 1.765, "formation_energy_ev_per_atom": -2.013, "bulk_modulus_gpa": 73.473, "shear_modulus_gpa": 41.785, "failures": [], "structure_from_the_learned_potential": {"cubic_cell_side_angstrom": 10.709, "positions_angstrom": {"Al": [[4.802, 3.622, 4.662], [7.7, 7.354, 1.681], [4.617, 8.353, 8.616], [4.619, 7.776, 1.707], [2.861, 1.969, 2.89], [6.997, 6.762, 7.192], [1.391, 5.813, 7.076]], "B": [[2.137, 0.345, 7.827], [6.694, 4.867, 2.495], [3.467, 6.815, 10.194], [8.861, 2.968, 0.372], [0.873, 3.624, 3.942], [2.415, 2.195, 5.5], [3.394, 10.164, 2.106], [8.149, 0.66, 1.126]], "N": [[4.44, 7.921, 4.76], [6.062, 3.653, 6.024], [1.052, 9.508, 4.833], [5.137, 7.018, 7.401], [1.51, 3.268, 2.68], [4.756, 6.847, 0.131], [1.139, 2.841, 5.212], [3.665, 3.057, 9.598], [1.122, 10.081, 8.265], [9.922, 0.737, 5.691], [6.468, 4.139, 3.582], [7.271, 7.903, 5.396], [2.058, 1.12, 6.551], [6.904, 5.686, 1.448], [6.116, 10.13, 4.394], [8.971, 6.961, 2.971], [10.0, 2.791, 1.234], [5.454, 1.437, 10.072], [2.778, 0.118, 3.036], [2.284, 6.856, 5.557], [7.983, 10.636, 9.09], [10.63, 4.734, 4.031], [8.293, 5.616, 5.294], [8.759, 3.301, 5.519], [3.363, 8.946, 7.224], [3.588, 2.205, 4.674], [7.916, 1.862, 0.343], [7.29, 2.693, 8.457]], "O": [[0.157, 5.427, 1.465], [7.816, 8.271, 0.179], [5.761, 9.257, 9.453], [1.129, 7.3, 7.958], [0.075, 0.8, 3.156], [8.876, 9.836, 4.022], [7.734, 8.184, 8.126], [7.221, 10.702, 1.878], [1.033, 0.866, 0.516], [6.196, 7.95, 2.692], [3.937, 5.093, 4.499], [9.422, 0.156, 1.095], [3.061, 8.047, 9.569], [4.046, 9.379, 1.339], [1.284, 3.748, 10.493], [2.741, 5.715, 10.093], [2.209, 4.532, 7.908], [0.875, 7.16, 3.374], [3.436, 6.859, 2.59], [6.229, 4.925, 9.591], [10.596, 5.08, 6.759], [3.975, 1.963, 1.589], [5.018, 1.605, 7.371], [7.927, 1.471, 3.819], [7.369, 1.174, 6.319], [10.611, 2.077, 7.927], [8.696, 4.051, 10.231], [7.91, 5.406, 7.891], [3.143, 0.54, 8.731], [10.027, 7.591, 5.441], [5.011, 4.091, 0.953]], "Si": [[0.427, 1.785, 6.454], [10.469, 6.062, 2.894], [7.344, 4.231, 5.067], [2.446, 4.232, 9.46], [3.432, 6.552, 4.149], [10.639, 1.197, 1.601], [0.65, 3.87, 1.27], [9.743, 4.691, 5.509], [4.588, 2.651, 0.316], [3.917, 7.586, 6.364], [6.023, 8.451, 4.328], [6.42, 2.38, 7.041], [10.464, 10.45, 4.34], [4.286, 1.669, 8.833], [8.623, 7.135, 4.652], [1.964, 8.619, 8.236], [7.108, 1.387, 9.612], [8.565, 1.709, 5.288], [0.881, 7.862, 4.855], [7.357, 9.059, 9.53], [7.613, 4.302, 9.003], [7.429, 10.66, 3.499], [5.666, 5.416, 0.282]], "Y": [[3.423, 10.423, 5.096], [10.411, 0.611, 9.491], [8.113, 9.747, 6.608]]}}, "structure_relaxed_by_dft": {"cubic_cell_side_angstrom": 10.694, "positions_angstrom": {"Al": [[4.79, 3.614, 4.643], [7.69, 7.346, 1.691], [4.592, 8.349, 8.608], [4.622, 7.774, 1.704], [2.854, 1.964, 2.877], [6.967, 6.774, 7.191], [1.374, 5.801, 7.066]], "B": [[2.125, 0.333, 7.81], [6.652, 4.826, 2.466], [3.47, 6.795, 10.189], [8.856, 2.973, 0.359], [0.877, 3.636, 3.923], [2.417, 2.203, 5.483], [3.385, 10.16, 2.104], [8.14, 0.674, 1.132]], "N": [[4.431, 7.892, 4.772], [6.051, 3.612, 5.999], [1.041, 9.5, 4.838], [5.117, 7.015, 7.403], [1.52, 3.278, 2.661], [4.763, 6.84, 0.13], [1.139, 2.846, 5.189], [3.659, 3.036, 9.572], [1.094, 10.064, 8.257], [9.92, 0.74, 5.699], [6.416, 4.108, 3.561], [7.256, 7.9, 5.422], [2.057, 1.121, 6.543], [6.909, 5.669, 1.447], [6.039, 10.118, 4.359], [8.974, 6.988, 2.964], [9.99, 2.803, 1.233], [5.45, 1.422, 10.054], [2.773, 0.121, 3.048], [2.271, 6.851, 5.56], [7.976, 10.619, 9.078], [10.61, 4.736, 4.005], [8.264, 5.594, 5.217], [8.74, 3.287, 5.503], [3.337, 8.935, 7.225], [3.591, 2.191, 4.655], [7.901, 1.876, 0.346], [7.284, 2.687, 8.433]], "O": [[0.169, 5.44, 1.448], [7.781, 8.261, 0.191], [5.743, 9.256, 9.432], [1.122, 7.28, 7.958], [0.059, 0.818, 3.173], [8.829, 9.836, 4.054], [7.739, 8.163, 8.139], [7.214, 10.691, 1.881], [1.072, 0.881, 0.56], [6.189, 7.923, 2.71], [3.903, 5.074, 4.499], [9.42, 0.171, 1.092], [3.043, 8.032, 9.57], [4.043, 9.372, 1.341], [1.271, 3.748, 10.455], [2.768, 5.68, 10.081], [2.216, 4.521, 7.875], [0.889, 7.152, 3.382], [3.44, 6.852, 2.586], [6.24, 4.935, 9.56], [10.57, 5.071, 6.727], [3.984, 1.956, 1.594], [5.013, 1.55, 7.358], [7.887, 1.474, 3.829], [7.365, 1.13, 6.323], [10.611, 2.084, 7.924], [8.701, 4.053, 10.19], [7.897, 5.402, 7.834], [3.123, 0.519, 8.725], [9.999, 7.588, 5.447], [5.03, 4.074, 0.932]], "Si": [[0.44, 1.798, 6.441], [10.458, 6.072, 2.88], [7.32, 4.203, 5.033], [2.446, 4.216, 9.428], [3.413, 6.538, 4.148], [10.628, 1.215, 1.62], [0.656, 3.878, 1.256], [9.713, 4.683, 5.477], [4.582, 2.631, 0.306], [3.887, 7.568, 6.371], [6.008, 8.436, 4.344], [6.406, 2.349, 7.024], [10.443, 10.439, 4.346], [4.275, 1.635, 8.822], [8.598, 7.135, 4.643], [1.947, 8.606, 8.247], [7.104, 1.389, 9.598], [8.556, 1.694, 5.288], [0.875, 7.86, 4.863], [7.337, 9.05, 9.526], [7.619, 4.3, 8.959], [7.38, 10.652, 3.505], [5.68, 5.41, 0.272]], "Y": [[3.5, 10.436, 5.086], [10.433, 0.642, 9.509], [8.235, 9.725, 6.659]]}}, "notes_on_the_results": {"known_limit": "Over the 6 cells of amorphous Si₅₄B₂₁Al₁₆Y₉ oxynitride with 47% N, 7 of the 52 B atoms have only two neighbours. The learned potential's fast quench often leaves such atoms, so boron's coordination here, and the properties that depend on it, needn't be a real glass's."}, "run_times": ["melt and quench on the learned potential PET-MAD-S 1.6 (with VASP's single points, to correct its pressure), 6 runs (100 to 102 atoms): 5,002 to 6,083 s each on 4 vCPUs (AMD EPYC, Intel Xeon).", "r²SCAN+rVV10 relaxation in VASP, 6 runs (100 to 102 atoms): 202 to 717 s each on 16 vCPUs (AMD EPYC, Intel Xeon).", "r²SCAN response to a field in VASP, 4 runs (100 to 102 atoms): 658 to 1,582 s each on 16 vCPUs (AMD EPYC, Intel Xeon).", "r²SCAN+rVV10 force constants in VASP, 4 runs (100 to 102 atoms): 645 to 818 s each on 16 vCPUs (AMD EPYC, Intel Xeon).", "r²SCAN+rVV10 elastic constants in VASP, 6 runs (100 to 102 atoms): 588 to 1,280 s each on 16 vCPUs (AMD EPYC, Intel Xeon).", "HSE06 levels in VASP, 4 runs (100 to 102 atoms): 114 to 254 s each on 16 vCPUs (AMD EPYC, Intel Xeon).", "r²SCAN optical spectrum in VASP, 4 runs (100 to 102 atoms): 377 to 656 s each on 16 vCPUs (AMD EPYC, Intel Xeon)."]}